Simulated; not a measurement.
{"compound": "Cr(C12H13)2", "formula": "C24H26Cr", "g_per_mol": 366.5, "ligands_with_charges_guessed_from_their_bond_lengths": {"C12H13": "Cc1cc2c(C)ccc(C)[c-]2c1, bound by 5 C"}, "crystal": "The start is a measured structure (at 173 K, Meredith et al., 2008, doi:10.1021/om800473z; COD 4071921). As it's used here, it's in P2_1/c and is made of molecules, with 6 C24H26Cr in a primitive cell.", "method": "Plane-wave PAW DFT in VASP 6.6.1, at 520 eV, without spin–orbit coupling. rev-vdW-DF2 relaxed the crystal, with its cell and in its starting symmetry unless a mode at Γ proved clearly unstable, and the free molecule. r²SCAN-D4, r²SCAN+rVV10 and, in all but the dearest crystals, PBE0-D4 are single points on those structures. The compound is taken to stay this crystal and to evaporate whole: melting, other crystal forms, the loss of a ligand and decomposition weren't calculated, so a value doesn't show that it can be sublimed. Each molecule is in a cube that keeps it over 9 Å from its images, with a dipole correction. The crystal's k-mesh is 2×1×1 for its energies, in a primitive cell of 9.7×14.9×19.4 Å, and repeats over at least 10.5 Å for its relaxation. PBE0's exact exchange is cut off at 7 Å in both phases. No larger or smaller molecule was tried in the vapour. Its vibrations weren't calculated, so it has no vapour pressure, and the crystal's stability is untested.", "known_errors": ["In a check against measurements, rev-vdW-DF2 met our marks for enthalpies and temperatures, but missed our mark for changes between like compounds. They're mostly halides, carbonyls, cyclopentadienyls and β-diketonates, with no amide or alkoxide. Some vibrations, single points and gases' shapes were redone after its first scores.", "On 69 measured crystals the enthalpy's mean error was 13% in rev-vdW-DF2, 13% in r²SCAN-D4, 19% in r²SCAN+rVV10 and 11% in PBE0-D4, with biases of +8%, +3%, +17% and +3%. Part of that is the measurements', as two of one compound differ by 13% on average, in the 39 that have several. In rev-vdW-DF2 the change between 92 like pairs was off by 14 kJ/mol (81% of its mean size), with the right sign in 40 of the 53 changes of 10 kJ/mol or more.", "On 29, the kelvins at which a measured pressure is reached were off by 8%, 12%, 8% and 12%, in that order of methods, and the pressures by a mean 1.0, 1.6, 1.0 and 1.7 powers of ten. For the 16 metal-organics, hypothetical packings included, log10 of the calculated pressure over the measured one averaged +1.2, +1.9, +0.1 and +2.4, and 9 M(acac)3's entropies of sublimation were 12 to 20% too high, which r²SCAN+rVV10's high enthalpies offset.", "Hypothetical packings were off by 24% in 25 enthalpies and 15% in 6 temperatures, in rev-vdW-DF2. The worst temperature, ZrBr4's, was off by -44%.", "A second DFT program, our DFT code, repeated 44 early crystals' static energies on the same structures. It differed by a mean 1.5% in r²SCAN+rVV10, but was always lower in rev-vdW-DF2: by 4 to 7% for compounds with carbon, and by up to 18% for halides.", "In small crystals, 680 eV (six tested) or finer grids (five) moved the static energies by 0.6% at most. Another 3 Å on the least vacuum and the mesh's least repeat (eleven) moved them by up to 0.3%, or 2% in SbI3. A larger cell for the vibrations moved six crystals' entropies by up to 1.6%, and their lowest optical modes by up to 7%, but in 39 whose first cell had forces of over 0.04 eV/Å it moved the entropy by up to 6%, and in 17 of those a low mode by 10 to 58%. ", "For a random 30 early molecules of over 35 atoms, a longer search of the gas's shapes, from another seed, gained at most 0.6 kJ/mol (0.3% of the static energy). "], "spin": {"net_unpaired_electrons": "2", "about": "The lowest that was found in r²SCAN, for the molecule in its starting shape. It's held in both phases, with the crystal's molecules parallel.", "others_in_kJ_per_mol_above_it": {"4": 65, "0": 104}}, "sublimation": [{"change": "Cr(C12H13)2, crystal → Cr(C12H13)2, gas", "static_energy_kJ_per_mol": {"rev-vdW-DF2": 130.1, "r²SCAN-D4": 116.3, "r²SCAN+rVV10": 133.5, "PBE0-D4": 114.7, "range": "18.8 kJ/mol, 15% of their mean size"}, "enthalpy_at_298_K_kJ_per_mol_guessed_as_2RT_less": {"rev-vdW-DF2": 125.1, "r²SCAN-D4": 111.3, "r²SCAN+rVV10": 128.6, "PBE0-D4": 109.8, "range": "18.8 kJ/mol, 16% of their mean size"}}], "parts_of_the_first_static_energy_kJ_per_mol": {"parting_the_rigid_molecules_in_rev-vdW-DF2": 134.2, "their_relaxing_in_the_gas_in_rev-vdW-DF2": -4.1, "the_D4_term_of_r²SCAN-D4": 80.5, "the_D4_term_of_PBE0-D4": 126.7}, "in_rev-vdW-DF2": {"mean_bonds_Å": {"measured": {"Cr–C": 2.169}, "relaxed_crystal": {"Cr–C": 2.158}, "gas": {"Cr–C": 2.158}}, "crystal": {"density_g_per_cm3": 1.308, "short_contacts_between_molecules_Å": {"C···H": 2.6, "H···H": 2.29, "C···C": 3.48}, "space_group": "P2_1/c", "hall_symbol": "-P 2ybc", "cell_Å_and_degrees": [14.926, 9.661, 19.446, 90.0, 95.297, 90.0], "fractional_sites": "Cr 0.3347 0.8956 0.2661; Cr 0.0000 0.0000 0.0000; C 0.2434 0.9239 0.4453; C 0.3131 0.8259 0.4606; C 0.4016 0.1973 0.3929; C 0.4719 0.1011 0.4109; C 0.1977 0.9360 0.3803; C 0.3407 0.7363 0.4111; C 0.3575 0.2040 0.3273; C 0.5021 0.0088 0.3636; C 0.1234 0.0387 0.3641; C 0.4147 0.6323 0.4255; C 0.2839 0.3056 0.3067; C 0.5763 0.9069 0.3822; C 0.2362 0.6767 0.1533; C 0.3906 0.9127 0.1092; C 0.1971 0.8378 0.2549; C 0.3130 0.6796 0.2797; C 0.3496 0.0796 0.2077; C 0.4670 0.9251 0.2360; C 0.2229 0.8440 0.3281; C 0.2950 0.7445 0.3435; C 0.3862 0.1101 0.2770; C 0.4593 0.0133 0.2949; C 0.2511 0.7336 0.2249; C 0.4000 0.9668 0.1814; C 0.9137 0.7644 0.8426; C 0.8465 0.7422 0.8886; C 0.9638 0.8851 0.8432; C 0.8253 0.8410 0.9361; C 0.0377 0.9089 0.7973; C 0.7572 0.8169 0.9868; C 0.9575 0.3263 0.9913; C 0.9843 0.1218 0.9076; C 0.8705 0.0898 0.9804; C 0.9425 0.9905 0.8906; C 0.8720 0.9699 0.9362; C 0.9392 0.1850 0.9621; H 0.2250 0.9923 0.4866; H 0.3463 0.8217 0.5131; H 0.3819 0.2683 0.4327; H 0.5033 0.1000 0.4640; H 0.1236 0.1184 0.4046; H 0.0566 0.9880 0.3601; H 0.1295 0.0903 0.3141; H 0.4562 0.6556 0.4739; H 0.4587 0.6291 0.3829; H 0.3877 0.5263 0.4296; H 0.2683 0.3711 0.3503; H 0.2217 0.2523 0.2860; H 0.3028 0.3748 0.2651; H 0.5537 0.7996 0.3716; H 0.6011 0.9151 0.4371; H 0.6337 0.9233 0.3510; H 0.1869 0.5907 0.1514; H 0.2991 0.6360 0.1357; H 0.2092 0.7555 0.1162; H 0.4287 0.9769 0.0749; H 0.3198 0.9117 0.0875; H 0.4172 0.8067 0.1073; H 0.1452 0.8996 0.2261; H 0.3650 0.6024 0.2733; H 0.2929 0.1319 0.1794; H 0.5142 0.8399 0.2326; H 0.9274 0.6820 0.8063; H 0.8108 0.6430 0.8868; H 0.0425 0.8241 0.7601; H 0.0274 0.0068 0.7683; H 0.1038 0.9173 0.8280; H 0.7282 0.7124 0.9818; H 0.7016 0.8925 0.9800; H 0.7882 0.8295 0.0403; H 0.9200 0.4063 0.9598; H 0.0295 0.3520 0.9932; H 0.9371 0.3336 0.0441; H 0.0401 0.1672 0.8829; H 0.8246 0.1083 0.0199"}, "gas": {"Cr(C12H13)2": {"search": "The learned potential OrbMol-v2 relaxed 32 shaken starts, with any groups turned, and no other isomer tried. DFT relaxed the shape that it has in the crystal's start, and the potential's lowest. The first ended lower, by 1.9 kJ/mol. One ring was then turned halfway to its next atom and it was relaxed again, which gained under 0.3 kJ/mol, if anything.", "ligand_atoms_at_bonding_distance": "Cr has 10 C", "dipole_D_in_r²SCAN": 0.61, "structure_Å": "Cr -0.665 -0.063 0.539; C 2.871 -1.415 -0.384; C 2.159 -1.666 -1.587; C 1.787 2.038 -1.615; C 0.787 1.760 -2.583; C 2.252 -1.401 0.852; C 0.799 -1.915 -1.602; C 1.502 2.132 -0.265; C -0.538 1.563 -2.242; C 2.995 -1.170 2.135; C 0.040 -2.190 -2.866; C 2.549 2.435 0.765; C -1.612 1.301 -3.257; C -2.676 -2.042 2.209; C -2.915 1.514 2.327; C -0.110 -1.582 1.948; C -1.281 -2.010 -0.011; C -0.473 1.845 1.434; C -2.097 1.373 -0.157; C 0.848 -1.653 0.881; C 0.120 -1.913 -0.348; C 0.146 1.938 0.132; C -0.875 1.650 -0.859; C -1.425 -1.829 1.416; C -1.870 1.518 1.258; H 3.947 -1.227 -0.440; H 2.707 -1.657 -2.533; H 2.818 2.178 -1.950; H 1.078 1.701 -3.636; H 4.045 -0.902 1.947; H 2.980 -2.073 2.770; H 2.532 -0.362 2.728; H 0.693 -2.115 -3.747; H -0.791 -1.477 -2.992; H -0.405 -3.200 -2.851; H 3.546 2.515 0.308; H 2.587 1.646 1.535; H 2.332 3.382 1.288; H -2.190 0.394 -3.005; H -1.190 1.171 -4.263; H -2.336 2.133 -3.293; H -2.794 -3.106 2.480; H -3.569 -1.746 1.637; H -2.663 -1.461 3.144; H -3.323 2.529 2.483; H -2.504 1.174 3.290; H -3.757 0.856 2.064; H 0.112 -1.381 2.995; H -2.095 -2.223 -0.703; H 0.014 2.027 2.391; H -3.049 1.104 -0.613"}}}, "run_times": ["r²SCAN single point on a molecule, to choose its spin, in VASP, 3 runs (51 atoms): 143 to 231 s each on 16 vCPUs (AMD EPYC).", "rev-vdW-DF2 relaxation of a crystal and its cell in VASP, 2 runs (306 atoms): 5,947 to 11,187 s each on 32 vCPUs (AMD EPYC).", "single points on a crystal, up to r²SCAN+rVV10, in VASP (306 atoms): 10,285 s on 32 vCPUs (AMD EPYC).", "single points on a crystal, up to PBE0, in VASP (306 atoms): 48,830 s on 32 vCPUs (Intel Xeon).", "rev-vdW-DF2 single point on a molecule in its crystal's shape, in VASP, 2 runs (51 atoms): 465 to 979 s each on 16 vCPUs (AMD EPYC, Intel Xeon).", "a search of a molecule's shapes, with the learned potential OrbMol-v2 (51 atoms): 287 s on 8 vCPUs (AMD EPYC).", "rev-vdW-DF2 relaxation of a molecule in VASP, 3 runs (51 atoms): 1,658 to 3,969 s each on 16 vCPUs (AMD EPYC, Intel Xeon).", "single points on a molecule, up to r²SCAN+rVV10, in VASP (51 atoms): 1,269 s on 16 vCPUs (AMD EPYC).", "single points on a molecule, up to PBE0, in VASP (51 atoms): 1,159 s on 16 vCPUs (AMD EPYC)."]}